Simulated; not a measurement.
{"formula": "La5Mg4In", "space_group": "P4/mmm", "property": "electric field gradients and quadrupole couplings", "method": {"name": "r²SCAN", "program": "dft", "known_error": "In our tests on 74 crystals, none a known magnet or with a U, 83 quadrupole couplings lay typically 10% from the measured ones, but small ones can be far off, and in four salts with nearly degenerate d orbitals Fe's Mössbauer splittings were mostly 1.6 to 3 times too large."}, "notes": ["The gradients are for atoms at rest. Vzz is the tensor's principal value of largest size. A coupling is the size of eQVzz/h, for the isotope's tabulated quadrupole moment Q (Stone, IAEA, INDC(NDS)-0833, 2021). A site's number counts its element's sites in the structure's order.", "Spin–orbit coupling is left out, which can move the gradients at and beside In. In our tests it moved some heavy elements' by next to nothing, and Bi's in Bi₂Se₃ by over half.", "The gradients are those of the magnetic state, whose order, uneven filling of the orbitals or slight distortion can give a site a gradient or an asymmetry that the structure's symmetry forbids. Where it makes a site's atoms differ, the largest is given. An NQR line leaves out the hyperfine field of that order, which would split it."], "caution": "The crystal's structure or ground state is in some doubt; see the notes after the results.", "values": {"sites": {"La1": {"Vzz_1e21_V_per_m2": -1.07, "asymmetry": 0.0, "isotope": "139La", "quadrupole_coupling_size_MHz": 5.35, "highest_NQR_line_MHz": 1.15}, "La2": {"Vzz_1e21_V_per_m2": -0.38, "asymmetry": 0.0, "isotope": "139La", "quadrupole_coupling_size_MHz": 1.88, "highest_NQR_line_MHz": 0.402}, "La3": {"Vzz_1e21_V_per_m2": 0.93, "asymmetry": 0.0, "isotope": "139La", "quadrupole_coupling_size_MHz": 4.65, "highest_NQR_line_MHz": 0.997}, "Mg1": {"Vzz_1e21_V_per_m2": -0.13, "asymmetry": 0.0, "isotope": "25Mg", "quadrupole_coupling_size_MHz": 0.635, "highest_NQR_line_MHz": 0.19}, "Mg2": {"Vzz_1e21_V_per_m2": 0.43, "asymmetry": 0.0, "isotope": "25Mg", "quadrupole_coupling_size_MHz": 2.07, "highest_NQR_line_MHz": 0.622}, "In": {"Vzz_1e21_V_per_m2": -7.01, "asymmetry": 0.0, "Vzz_axis": "along c", "isotope": "115In", "quadrupole_coupling_size_MHz": 131, "highest_NQR_line_MHz": 21.8}}}, "structure": {"cell": {"a": 3.982, "c": 19.841}, "sites": [["La", "1a", 0, 0, 0], ["La", "2g", 0, 0, 0.2019], ["La", "2g", 0, 0, 0.4024], ["Mg", "2h", 0.5, 0.5, 0.1008], ["Mg", "2h", 0.5, 0.5, 0.2996], ["In", "1d", 0.5, 0.5, 0.5]], "relaxed_in": "r²SCAN", "starting_structure": "a calculated one from the Alexandria database"}, "ground_state": {"method": "r²SCAN", "program": "dft", "energy_above_hull_meV_per_atom": 21, "magnetic_order": "ferrimagnetic", "kind_of_order_is_decided_in_this_method": false}, "notes_on_the_results": {"notes": ["By Löwdin's projections, In's p orbital along the axis of Vzz holds 0.90 electrons, and the two across it 0.69 each on average. These counts move charge from anions to cations, so they compare only between sites with like neighbours, and to about 0.03 electron. In our tests such counts followed large changes of a gradient, but not always those of about 10%.", "At La1, La2, La3, Mg1 and Mg2, a coarser mesh of k-points may change the gradient by up to a quarter, or by 0.04 × 10²¹ V/m² where it is small.", "The remaining notes are on the crystal's structure and ground state.", "The magnetic order is undecided, since the lowest states are too close to rank with confidence. DFT often gives a metal weak moments that the real one lacks, so this one's may not be real."]}, "run_times": {"this_property": ["r²SCAN single point with electric field gradients, 2 runs (10 atoms, spin-polarised): 45 s (576 k-points) and 71 s (1,350 k-points) on 16 vCPUs (AMD EPYC).", "r²SCAN single point (10 atoms, 324 k-points, spin-polarised): 29 s on 16 vCPUs (AMD EPYC).", "Together these used 39 vCPU-minutes."]}}